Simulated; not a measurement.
{"formula": "EuMnSbF", "space_group": "P4/nmm", "property": "magnetic ground state among collinear orders", "method": {"name": "r²SCAN", "program": "dft", "known_error": "On insulators without a U in our tests, it told rightly whether a magnet has a net moment or is an antiferromagnet in 124 of 135, missed measured ordered moments by 0.4 μB on average, and gave an order to 9 of 22 that really have none. Its competing phases and elements may have used one too. Put on one zero, their energies agreed within 0.13 meV per atom in nine of ten, but about one magnetic run in fifty ended in another state."}, "notes": ["The moments are spins alone, and a site's is that within a sphere whose radius is about 0.4 of its atom's shortest bond.", "The values with spin–orbit coupling rest on a further run, with no atom moved and the spins started along c. All the others leave it out.", "r²SCAN can make the volume of a compound of divalent Eu 5% too small.", "r²SCAN puts europium's filled 4f states too high, so the real gap may be much wider than r²SCAN's.", "With spin–orbit coupling a gap in r²SCAN is usually too narrow, so it needn't be nearer the real one than the gap without."], "caution": "Some of these results are doubtful; see the notes after them.", "values": {"magnetic_order": "antiferromagnetic", "kind_of_order_is_decided_in_this_method": false, "net_moment_μB_per_formula_unit": 0.0, "site_moments_μB": {"Eu": [6.73, -6.73], "Mn": [4.07, -4.07]}, "with_spin_orbit": {"sizes_of_spin_moments_μB": {"Eu": 6.69, "Mn": 4.06}}, "without_it_on_the_same_k_points": {"sizes_of_spin_moments_μB": {"Eu": 6.73, "Mn": 4.07}}, "list_of_orders": [{"order": "the ground state's order (spins opposed in all of the Mn–Mn pairs at 3.04 Å, all of the Eu–Eu pairs at 4.04 Å and all at 7.39 Å)", "energy_meV_per_magnetic_atom": -157}, {"order": "spins opposed in all of the Mn–Mn pairs at 3.04 Å, none of the Eu–Eu pairs at 4.04 Å and none at 7.39 Å", "energy_meV_per_magnetic_atom": -157}, {"order": "spins opposed in all of the Mn–Mn pairs at 3.04 Å, none of the Eu–Eu pairs at 4.04 Å and all at 7.39 Å", "energy_meV_per_magnetic_atom": -157}, {"order": "Eu opposed to Mn", "energy_meV_per_magnetic_atom": -13.9}, {"order": "parallel spins", "energy_meV_per_magnetic_atom": 0}]}, "structure": {"origin_choice": 2, "cell": {"a": 4.276, "c": 9.355}, "sites": [["Eu", "2c", 0.25, 0.25, 0.3578], ["Mn", "2a", 0.75, 0.25, 0], ["Sb", "2c", 0.25, 0.25, 0.818], ["F", "2b", 0.75, 0.25, 0.5]], "relaxed_in": "r²SCAN", "starting_structure": "a measured one from the Crystallography Open Database"}, "ground_state": {"method": "r²SCAN", "program": "dft", "energy_above_hull_meV_per_atom": 0}, "notes_on_the_results": {"notes": ["By their coarse meshes of k-points, the list's energies can be several meV off.", "The magnetic order is undecided, since the lowest states are too close to rank with confidence. One of them has a net moment of 7.0 μB per formula unit, and the values are for another. Mn spins are opposed in all of the Mn–Mn pairs at 3.02 Å and in none at 4.28 Å. Eu spins are opposed in all of the Eu–Eu pairs at 4.03 Å and in none at 4.28 Å. The spins form alternating (100) layers, 2.1 Å apart.", "This is the lowest state found from 13 collinear starts. The list's distances and energies, per Eu or Mn atom, are from rougher runs with fewer k-points, on the structure relaxed from parallel spins. With the two compared states relaxed and with the full k-points, this state lies 163 meV per Eu or Mn atom below parallel spins. The list leaves out further states, from −125 up.", "In its magnetic order, a distortion strains the crystal by up to 0.2%, which is averaged out in the structure that is given."]}}